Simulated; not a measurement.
{"material": "amorphous Si₉₂Na₈ oxide", "family": "silicate glasses and oxynitrides", "design": {"base": "Si", "second": "Na", "second_percent": 8, "third": null, "third_percent": 0, "fourth": null, "fourth_percent": 0, "nitrogen": 0}, "nominal_atomic_percent": {"Na": 2.78, "O": 65.28, "Si": 31.94}, "method": "One cell of this glass, which learned potentials quenched from the melt and DFT then relaxed. One cell's values scatter about the glass's. Springs kept the hot anions from pairing. So fast a quench leaves more disorder than a real glass has, and the composition may really crystallise or unmix. VASP then calculated the cells in r²SCAN+rVV10 at one k-point, without spin. A cell counts as relaxed if no force is over 0.15 eV/Å. A learned potential proposes how the ions follow a strain or a field, and directions in which it slides are pinned. That can leave one cell's modulus a fifth too high. The moduli are Voigt's averages, an upper bound. Neighbours are counted within 1.32 times the cation's usual distance to its three nearest anions, and their means are over the cations. The mean bond length averages each kind of bond's median. The formation energy is from the elements' crystals and molecules, whose runs had their own cutoff and k-meshes, with no correction. The electrons' responses are plain r²SCAN's. The spectrum is of independent electrons on a finer mesh, with the empty bands raised by HSE06's shift. Tauc's line is fitted where α is 30,000 to 200,000 per cm, and no gap is given where it ends well below the cells' lowest transitions. The index is at 633 nm, from ε∞ in a finite field, with that spectrum's dispersion.", "check_against_measurements": {"summary": "Against measurements on dense films and bulk glasses of oxides and oxynitrides, this method's mean error, and its root-mean-square error in a change, were: density 1% low and 5% (45 cases); Young's modulus 18% low and 21% (29 cases); index 1% high and 3% (34 cases); dielectric constant κ 3% low and 37% (76 cases); Tauc gap 13% low and 23% (31 cases, and 1 with no value). Over amorphous materials of all sorts, they were 1% high and 2% for 50 bond lengths, and 1% high and 13% for 53 coordination numbers. No formation energy or thermal conductivity was compared.", "properties": {"density": {"bar": "met", "least_change_taken_as_resolved": "12%"}, "Young's modulus": {"bar": "missed, with an error in a change of 21% (23% among films), against a bar of 11% and 64% for predicting no change", "least_change_taken_as_resolved": "26%"}, "refractive index": {"bar": "missed, with an error in a change of 4.1% among films, against a bar of 3.5% and 19% for predicting no change", "least_change_taken_as_resolved": "7%"}, "dielectric constant κ": {"bar": "missed, with an error in a change of 37% (45% among films), against a bar of 15% and 90% for predicting no change", "least_change_taken_as_resolved": "57%"}, "Tauc gap": {"bar": "missed, with an error in a change of 23%, against a bar of 9% and 39% for predicting no change", "least_change_taken_as_resolved": "26%"}, "mean bond length": {"bar": "missed, with an error in a change of 2.7% among films, against a bar of 2% and 22% for predicting no change", "least_change_taken_as_resolved": "4%"}, "mean coordination number": {"bar": "missed, with an error in a change of 13% (15% among films), against a bar of 10% and 69% for predicting no change", "least_change_taken_as_resolved": "17%"}}}, "atoms_in_the_cell": {"Na": 2, "O": 65, "Si": 32}, "density_g_per_cm3": 2.238, "youngs_modulus_gpa": 69.288, "mean_coordination": 4.118, "mean_bond_length_angstrom": 1.69, "formation_energy_ev_per_atom": -2.954, "bulk_modulus_gpa": 42.69, "shear_modulus_gpa": 28.177, "failures": [], "structure_from_the_learned_potential": {"cubic_cell_side_angstrom": 11.404, "positions_angstrom": {"Na": [[8.112, 6.836, 3.447], [10.024, 3.841, 2.181]], "O": [[8.605, 4.221, 7.888], [1.207, 0.61, 8.166], [2.643, 2.974, 8.255], [9.502, 11.355, 2.465], [9.811, 8.814, 1.868], [5.887, 7.328, 4.528], [8.087, 7.872, 0.066], [10.146, 0.016, 8.61], [8.099, 5.578, 10.121], [9.112, 1.824, 0.568], [11.187, 1.834, 10.173], [1.767, 9.495, 7.925], [7.119, 9.275, 6.015], [6.743, 2.537, 10.763], [4.36, 3.506, 10.114], [2.19, 2.36, 10.824], [9.687, 8.658, 6.505], [1.76, 8.825, 11.372], [1.086, 5.876, 4.533], [10.011, 5.679, 3.396], [10.494, 1.947, 6.794], [1.928, 7.219, 6.7], [7.009, 2.919, 5.987], [2.663, 4.811, 6.39], [7.14, 0.936, 1.457], [10.616, 4.911, 9.565], [6.2, 3.266, 8.38], [0.786, 1.561, 1.421], [5.404, 9.763, 8.726], [5.497, 4.903, 5.396], [7.648, 3.816, 1.492], [10.95, 3.738, 4.868], [5.13, 0.999, 9.356], [8.19, 1.621, 7.924], [0.725, 10.924, 10.485], [0.414, 6.46, 0.04], [3.617, 11.288, 7.487], [1.526, 10.871, 5.779], [1.614, 2.451, 5.941], [1.89, 4.787, 9.991], [11.309, 1.15, 4.494], [1.003, 7.471, 9.197], [0.169, 3.874, 0.352], [3.602, 7.778, 8.775], [3.227, 2.195, 2.275], [3.336, 10.562, 10.013], [6.114, 7.451, 9.756], [9.018, 11.183, 6.219], [8.854, 9.46, 4.166], [10.44, 6.074, 6.028], [3.848, 4.679, 3.409], [2.062, 0.191, 3.38], [7.923, 6.812, 5.985], [5.144, 3.654, 1.412], [6.295, 5.919, 0.432], [8.736, 10.463, 0.147], [10.537, 8.621, 10.75], [11.388, 10.036, 3.749], [4.273, 2.707, 6.222], [5.377, 2.645, 3.877], [2.649, 11.213, 0.947], [5.625, 7.544, 7.208], [9.323, 6.764, 8.246], [6.152, 5.59, 2.949], [3.591, 6.696, 4.732]], "Si": [[0.676, 2.361, 0.016], [9.175, 5.319, 8.944], [9.378, 7.069, 6.667], [6.288, 4.79, 1.574], [2.043, 10.937, 7.293], [4.941, 5.877, 4.183], [7.539, 3.047, 7.516], [2.144, 10.382, 11.066], [9.938, 9.907, 3.065], [2.323, 6.147, 5.534], [9.291, 8.924, 0.319], [8.662, 9.683, 5.768], [5.179, 8.144, 8.629], [0.11, 0.479, 9.34], [0.591, 7.899, 10.703], [2.119, 7.937, 8.11], [0.417, 5.06, 10.64], [0.043, 2.38, 5.549], [0.861, 11.254, 4.373], [2.788, 3.447, 9.772], [7.538, 2.375, 0.724], [2.223, 0.969, 1.993], [8.657, 0.334, 1.154], [5.571, 2.533, 9.659], [4.324, 3.278, 2.781], [7.154, 6.736, 10.751], [6.557, 7.73, 5.914], [2.819, 3.251, 6.675], [10.938, 5.389, 4.625], [9.47, 0.825, 7.367], [5.539, 3.294, 5.372], [4.406, 11.033, 8.895]]}}, "structure_relaxed_by_dft": {"cubic_cell_side_angstrom": 11.376, "positions_angstrom": {"Na": [[8.081, 6.846, 3.444], [9.995, 3.832, 2.183]], "O": [[8.602, 4.205, 7.861], [1.207, 0.62, 8.153], [2.651, 2.973, 8.237], [9.461, 11.317, 2.474], [9.794, 8.785, 1.85], [5.882, 7.318, 4.507], [8.068, 7.849, 0.056], [10.117, 11.376, 8.585], [8.074, 5.543, 10.101], [9.114, 1.825, 0.576], [11.141, 1.836, 10.141], [1.75, 9.475, 7.933], [7.093, 9.266, 6.009], [6.761, 2.552, 10.717], [4.355, 3.496, 10.111], [2.174, 2.338, 10.794], [9.666, 8.653, 6.511], [1.766, 8.793, 11.332], [1.084, 5.857, 4.514], [9.973, 5.692, 3.387], [10.456, 1.952, 6.785], [1.923, 7.214, 6.672], [7.007, 2.905, 5.963], [2.667, 4.805, 6.369], [7.118, 0.947, 1.442], [10.597, 4.885, 9.549], [6.179, 3.283, 8.348], [0.769, 1.535, 1.421], [5.398, 9.734, 8.696], [5.485, 4.89, 5.386], [7.644, 3.819, 1.491], [10.906, 3.735, 4.85], [5.14, 1.003, 9.324], [8.153, 1.609, 7.922], [0.723, 10.904, 10.471], [0.403, 6.446, 0.057], [3.611, 11.257, 7.459], [1.506, 10.831, 5.776], [1.602, 2.45, 5.928], [1.892, 4.776, 9.988], [11.271, 1.143, 4.483], [0.991, 7.427, 9.168], [0.166, 3.859, 0.372], [3.586, 7.754, 8.759], [3.206, 2.199, 2.265], [3.335, 10.554, 9.986], [6.099, 7.417, 9.718], [8.996, 11.171, 6.185], [8.834, 9.403, 4.159], [10.424, 6.066, 6.024], [3.836, 4.668, 3.4], [2.066, 0.198, 3.388], [7.91, 6.806, 5.976], [5.136, 3.641, 1.399], [6.27, 5.912, 0.434], [8.716, 10.444, 0.139], [10.512, 8.606, 10.701], [11.365, 9.998, 3.733], [4.263, 2.69, 6.196], [5.378, 2.64, 3.853], [2.651, 11.174, 0.955], [5.594, 7.514, 7.177], [9.302, 6.75, 8.244], [6.141, 5.569, 2.949], [3.585, 6.692, 4.703]], "Si": [[0.659, 2.344, 0.02], [9.159, 5.296, 8.929], [9.364, 7.061, 6.667], [6.276, 4.779, 1.568], [2.034, 10.91, 7.283], [4.935, 5.866, 4.171], [7.523, 3.041, 7.496], [2.147, 10.355, 11.038], [9.911, 9.867, 3.056], [2.32, 6.139, 5.512], [9.268, 8.904, 0.303], [8.639, 9.666, 5.757], [5.162, 8.118, 8.602], [0.103, 0.475, 9.319], [0.587, 7.874, 10.673], [2.105, 7.916, 8.092], [0.417, 5.044, 10.632], [0.031, 2.377, 5.535], [0.857, 11.22, 4.366], [2.785, 3.434, 9.759], [7.538, 2.381, 0.714], [2.216, 0.96, 1.991], [8.634, 0.334, 1.156], [5.569, 2.54, 9.633], [4.312, 3.267, 2.766], [7.136, 6.713, 10.719], [6.54, 7.719, 5.898], [2.814, 3.244, 6.656], [10.904, 5.384, 4.611], [9.437, 0.823, 7.355], [5.534, 3.277, 5.355], [4.407, 11.012, 8.866]]}}, "run_times": ["melt and quench on the learned potential PET-MAD-S 1.6 (with VASP's single points, to correct its pressure), 5 runs (99 to 102 atoms): 5,640 to 6,461 s each on 4 vCPUs (AMD EPYC, Intel Xeon).", "r²SCAN+rVV10 relaxation in VASP, 6 runs (99 to 102 atoms): 532 to 1,196 s each on 16 vCPUs (AMD EPYC, Intel Xeon).", "r²SCAN response to a field in VASP, 4 runs (99 to 102 atoms): 819 to 2,212 s each on 16 vCPUs (AMD EPYC, Intel Xeon).", "r²SCAN response to a field in VASP (again, by damped steps, as the Born charges had missed their sum rule), 2 runs (99 atoms): 817 to 1,059 s each on 16 vCPUs (Intel Xeon).", "r²SCAN+rVV10 force constants in VASP, 4 runs (99 to 102 atoms): 806 to 1,652 s each on 16 vCPUs (AMD EPYC).", "r²SCAN+rVV10 elastic constants in VASP, 6 runs (99 to 102 atoms): 1,448 to 2,539 s each on 16 vCPUs (AMD EPYC, Intel Xeon).", "HSE06 levels in VASP, 4 runs (99 to 102 atoms): 99 to 182 s each on 16 vCPUs (AMD EPYC, Intel Xeon).", "r²SCAN optical spectrum in VASP, 4 runs (99 to 102 atoms): 503 to 611 s each on 16 vCPUs (AMD EPYC).", "melt and quench on the learned potential PET-MAD-S 1.6 (102 atoms): 3,331 s on 4 vCPUs (Intel Xeon)."]}